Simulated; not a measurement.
{"formula": "Mn2PdAu2", "space_group": "C2/m", "property": "relaxed structure and formation energy", "method": {"name": "r²SCAN", "program": "our DFT code", "known_error": "On magnetic metals in our tests, it missed measured formation enthalpies by 0.08 eV per atom and volumes by 2% on average. Its competing phases and elements may have used any of our builds. Put on one zero, their energies agreed within 0.13 meV per atom in nine of ten, but about one magnetic run in fifty ended in another state."}, "notes": ["A learned potential took the relaxation's first steps, and DFT finished it. No distortion of lower symmetry was looked for, except any that an order of spins or orbitals brings, so the crystal may be unstable against one.", "The values with spin–orbit coupling rest on a further run, with no atom moved and the spins started along c. All the others leave it out. In our tests on six compounds, our DFT code and VASP differed by 0.01 eV per atom on average in the coupling's effect on the formation energy.", "The hull is built from a list of measured and predicted phases of these elements, in the same method. Most of those were relaxed by a learned potential and then loosely by DFT, which in a few left the potential's cell as it was.", "In our tests the cohesive energies of 22 transition metals missed by 0.4 eV per atom on average, and a compound carries its elements' errors in proportion.", "The states at the Fermi level are averaged over about 0.1 eV.", "The formation energy is relative to antiferromagnetic δ-Mn (lower in r²SCAN than its usual form), fcc Pd (ferromagnetic in r²SCAN, unlike the real metal; the moments lower that metal by about 10 meV per Pd atom) and fcc Au.", "Our list of phases has no other structure of this formula, so none was compared.", "r²SCAN can give a metal moments that are too large, or that the real one lacks, and can choose the wrong order.", "r²SCAN's large moments on Mn made several metals' volumes over 5% too large in our tests."], "caution": "Some of these results are doubtful; see the notes after them.", "values": {"formation_energy_eV_per_atom": -0.374, "energy_above_hull_meV_per_atom": 26, "cohesive_energy_eV_per_atom": 3.85, "band_gap_eV": 0.0, "states_at_fermi_level_per_eV_per_atom": 0.34, "unenhanced_sommerfeld_coefficient_mJ_per_K2_per_mol_of_atoms": 0.8, "density_g_per_cm3": 12.73, "volume_Å3_per_atom": 15.91, "magnetic_order": "antiferromagnetic", "kind_of_order_is_decided_in_this_method": true, "net_moment_μB_per_formula_unit": 0.0, "formation_energy_with_spin_orbit_eV_per_atom": -0.389, "band_gap_with_spin_orbit_eV": 0.0, "states_at_fermi_level_with_spin_orbit_per_eV_per_atom": 0.34, "dimensions_of_bonding": 3, "is_polar": false, "nearest_neighbours_Å": {"Mn–Pd": 2.72, "Mn–Au": 2.74}, "neighbours": {"Mn": "3 Pd (2 at 2.72 and 1 at 2.87 Å), 6 Au at 2.74 to 2.91 Å and 3 Mn (2 at 2.91 and 1 at 2.92 Å) [cuboctahedron]", "Pd": "6 Mn (4 at 2.72 and 2 at 2.87 Å) and 6 Au (4 at 2.84 and 2 at 2.96 Å) [cuboctahedron]", "Au": "6 Mn at 2.74 to 2.91 Å, 3 Au (1 at 2.81 and 2 at 2.85 Å) and 3 Pd (2 at 2.84 and 1 at 2.96 Å) [cuboctahedron]"}, "shortest_distances_of_other_pairs_Å": {"Pd–Pd": 3.94}, "lowest_mixture_of_other_formulas": [{"formula": "Mn11Pd12Au", "space_group": "Pmmm", "share_of_atoms": 0.4, "formation_energy_eV_per_atom": -0.532, "structure_is_from": "our own calculations"}, {"formula": "MnAu2", "space_group": "I4/mmm", "share_of_atoms": 0.35, "formation_energy_eV_per_atom": -0.299, "structure_is_from": "the Materials Project"}, {"formula": "Mn2Au3", "space_group": "I4/mmm", "share_of_atoms": 0.25, "formation_energy_eV_per_atom": -0.326, "structure_is_from": "Alexandria"}], "energy_above_that_mixture_meV_per_atom": 26}, "structure": {"cell": {"a": 8.706, "b": 3.939, "c": 6.174, "beta": 131.26}, "sites": [["Mn", "4i", 0.4054, 0, 0.1982], ["Pd", "2a", 0, 0, 0], ["Au", "4i", 0.2035, 0, 0.6167]], "relaxed_in": "r²SCAN", "before_relaxation": {"source": "a calculated one from the Alexandria database", "space_group": "P-1", "cell": {"a": 4.772, "b": 5.493, "c": 7.33, "alpha": 108.35, "beta": 90.73, "gamma": 115.06}, "sites": [["Mn", "2i", 0.0886, 0.3019, 0.0435], ["Mn", "2i", 0.2837, 0.698, 0.4546], ["Pd", "2i", 0.3062, 0.5022, 0.7502], ["Au", "2i", 0.1221, 0.1177, 0.3507], ["Au", "2i", 0.4967, 0.1181, 0.8499]]}}, "notes_on_the_results": {"notes": ["The crystal's relaxation moved far from the starting structure.", "The crystal's relaxation began in space group P-1 with 10 atoms in the primitive cell, and ended within 0.03 Å of the higher symmetry of space group C2/m."]}, "run_times": {"relaxation_and_ground_state": ["The learned potential PET-OMat, first guess at the structure, which DFT may not use (10 atoms): 7 s on 4 vCPUs (AMD EPYC).", "Our DFT code, r²SCAN single point (10 atoms, 60 k-points, spin-polarised): 26 s on 4 vCPUs (Intel Xeon).", "Our DFT code, r²SCAN single point, 52 runs (spin-polarised, light settings): from 16 s (10 atoms, 280 k-points) to 89 s (20 atoms, 160 k-points) on 16 vCPUs, summing to 34 min.", "Our DFT code, r²SCAN relaxation, 10 runs (10 atoms, spin-polarised): from 20 s (280 k-points, 5 steps) to 3.7 min (280 k-points, 15 steps) on 16 vCPUs, summing to 14 min.", "Our DFT code, r²SCAN single point with band energies (10 atoms, 594 k-points, bands at 762 k-points, spin-polarised): 78 s on 16 vCPUs (Intel Xeon).", "Our DFT code, r²SCAN single point with density of states (10 atoms, 144 k-points, 1,152-point k-mesh for the density of states, spin-polarised): 23 s on 16 vCPUs (Intel Xeon).", "Our DFT code, r²SCAN+SOC single point with density of states (10 atoms, 144 k-points, 1,152-point k-mesh for the density of states): 2.7 min on 16 vCPUs (Intel Xeon).", "Together these used 14 vCPU-hours."]}}